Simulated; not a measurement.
{"material": "amorphous Al₇₁Hf₂₉ oxide", "nominal_atomic_percent": {"Al": 26.84, "Hf": 10.96, "O": 62.19}, "how_its_cells_were_made": "The learned potential PET-MAD-S 1.6 cooled 6 melts of about 100 atoms (starting temperature 3500 to 4500 K) at 78 to 99 K/ps, with its pressure corrected to DFT's, to 45% of their starting temperature, and then to 300 K in a few ps. VASP, in r²SCAN+rVV10 without spin, then relaxed each glass's atoms and volume at 0 K. Springs kept the hot anions from pairing. So fast a quench leaves more disorder than a real glass has, and the composition may really crystallise or unmix.", "cell": "Number 1 of 6. One cell's values scatter about the glass's.", "atoms_in_the_cell": {"Al": 26, "Hf": 11, "O": 61}, "structure": {"method": "A learned potential's quench, last relaxed in r²SCAN+rVV10 by our DFT code.", "cubic_cell_side_angstrom": 10.34, "positions_angstrom": {"Al": [[7.04, 2.15, 10.15], [5.9, 0.01, 5.06], [7.29, 7.81, 5.08], [4.83, 8.7, 3.13], [2.94, 7.33, 1.79], [6.9, 1.27, 7.26], [8.65, 7.25, 1.28], [2.16, 5.84, 5.05], [0.58, 5.99, 1.37], [4.84, 7.35, 6.4], [9.6, 2.38, 3.28], [2.47, 4.17, 0.28], [3.8, 3.68, 5.95], [4.85, 9.2, 0.32], [0.02, 7.65, 8.87], [4.31, 9.78, 7.83], [8.9, 0.42, 5.34], [1.37, 0.04, 9.14], [2.6, 3.2, 3.21], [10.17, 0.16, 1.49], [6.68, 3.1, 4.53], [8.28, 4.07, 7.9], [2.52, 0.01, 1.84], [8.67, 10.25, 8.88], [1.82, 8.84, 6.46], [2.72, 2.18, 8.08]], "Hf": [[0.35, 3.66, 6.2], [8.82, 5.42, 4.29], [4.83, 1.99, 1.82], [6.89, 7.36, 8.75], [5.41, 4.25, 8.59], [7.45, 10.11, 2.32], [1.67, 1.09, 4.83], [3.07, 6.68, 9.04], [4.99, 5.38, 3.75], [10.23, 2.84, 10.01], [0.19, 8.33, 3.91]], "O": [[3.2, 8.94, 2.59], [6.84, 6.29, 4.16], [6.92, 1.58, 5.36], [0.19, 9.76, 5.41], [2.94, 4.9, 3.69], [8.91, 8.53, 2.5], [7.53, 9.54, 4.7], [6.61, 7.61, 6.68], [10.19, 0.93, 9.09], [2.29, 4.58, 6.35], [5.47, 0.33, 3.35], [9.99, 1.94, 1.49], [3.6, 4.76, 9.39], [5.49, 4.12, 5.48], [1.25, 6.5, 8.38], [8.84, 0.77, 3.39], [1.56, 2.05, 6.76], [3.5, 8.06, 0.15], [9.03, 7.37, 4.96], [8.23, 3.52, 3.65], [5.25, 8.56, 4.86], [4.01, 6.25, 5.36], [4.93, 6.33, 8.07], [4.5, 6.9, 2.58], [8.69, 10.05, 0.56], [5.92, 8.88, 1.69], [7.24, 5.38, 8.49], [5.5, 3.03, 10.22], [7.1, 0.8, 9.05], [3.38, 3.46, 1.59], [3.49, 8.25, 7.32], [10.04, 3.79, 8.1], [8.73, 8.39, 8.59], [3.25, 2.52, 4.81], [6.85, 2.99, 7.7], [8.31, 3.29, 9.82], [3.01, 0.46, 8.51], [1.96, 2.72, 9.56], [1.3, 7.15, 2.6], [7.25, 7.1, 0.3], [6.8, 1.46, 1.41], [9.31, 5.9, 2.3], [1.58, 7.53, 5.31], [2.78, 10.12, 5.73], [4.17, 2.97, 7.53], [1.34, 10.1, 0.52], [2.92, 1.39, 2.81], [5.46, 8.98, 9.02], [9.88, 1.97, 5.26], [0.93, 2.89, 3.61], [0.89, 10.13, 2.94], [4.07, 0.38, 0.76], [5.59, 3.45, 3.11], [10.11, 7.16, 0.22], [1.0, 9.0, 8.12], [8.65, 4.45, 6.13], [0.7, 4.32, 0.77], [0.41, 5.23, 4.79], [2.35, 6.01, 0.69], [5.45, 0.24, 6.79], [8.42, 0.35, 7.07]]}}, "density": {"method": "The volume that VASP's r²SCAN+rVV10 gave after the learned potential's quench.", "known_error": "It was 4% from the measured density (root mean square) in 45 oxide glasses and dense films.", "g_per_cm3": 5.47}, "thermal_conductivity": {"method": "Calculated by the harmonic theory of Allen and Feldman, in r²SCAN+rVV10 without spin, by our plane-wave PAW DFT code. That relaxed the cell's atoms again at its volume, to 0.003 eV/Å, and found its force constants by perturbation theory, at 500 eV and Γ. They were interpolated to 4×4×4 wavevectors, with the long-ranged forces of the Born charges. A mode's diffusivity sums its couplings to the others by the heat flux, and we gave that sum's delta function a Gaussian's standard deviation of 1.5 meV, which is four spacings of the lower half of the modes. The modes have Bose–Einstein statistics, and the structure is frozen at every temperature. Anharmonicity, the long free paths of sound waves, any electrons' heat and a film's interfaces are left out.", "known_error": "It usually reads low, and it failed its check on films. For about 55 bulk oxide glasses at room temperature, it gave a median 0.8 of the measured value, and 0.65 to 1.1 for eight in ten. About a quarter of those were measured as diffusivities, which we multiplied by our own heat capacities. For 19 oxide and nitride films the median was 0.8 too, but that range was 0.5 to 1.6, and it predicted the changes between one laboratory's films no better than assuming none. In–Zn and In–Ga–Zn oxides read 0.45 to 0.75, and no oxide of Hf or Zr could be checked. Other temperatures are nearly unchecked, and the cold values can be much lower still, as Si₃N₄'s was at 100 K.", "at_300_k_w_per_m_k": 1.01, "along_x_y_and_z_at_300_k_w_per_m_k": [1.02, 0.991, 1.02], "by_temperature_w_per_m_k": {"100 K": 0.398, "150 K": 0.609, "200 K": 0.781, "250 K": 0.912, "300 K": 1.01, "400 K": 1.14, "500 K": 1.21, "600 K": 1.26}}, "dielectric_response": {"method": "Perturbation theory in r²SCAN+rVV10 by our DFT code, on a shifted 2×2×2 mesh, with the ions' part from the harmonic modes at Γ. One soft mode can dominate that part in a cell.", "known_error": "These weren't themselves checked against measurements. In 356 oxide cells both constants were a median 2% above those of a method in VASP, whose static constant erred by about 25% against measured oxides. That one was 1.6 to 1.8 times too high for five of nine films with much La or Zr, and only 0.4 to 0.6 of the four highest measured constants, those of Nb₂O₅, SrTa₂O₆, LaLuO₃ and a bismuth borate.", "electronic_dielectric_constant": 3.32, "static_dielectric_constant": 13.6, "mean_born_charges_e": {"Al": 2.88, "Hf": 4.65, "O": -2.07}}, "run_times": ["r²SCAN+rVV10 relaxation, perturbation theory with a field and Allen–Feldman sums in our DFT code (98 atoms): 303 s on 16 vCPUs (AMD EPYC)."]}